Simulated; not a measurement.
{"material": "amorphous Nb₂O₅", "defect": "S in place of O", "method": "These results are calculated by density functional theory, in the hybrid HSE06 unless a key names another functional. The film is modelled by 6 periodic cells, with no surface, which were chosen from 8 for a low energy and a wide gap. First the learned potential PET-MAD-S 1.6 quenched them from the melt at about 60 K/ps, with springs to keep hot anions from pairing. r²SCAN then aged each by keeping whichever of over 100 local disturbances lowered it, and r²SCAN+rVV10 relaxed it to zero stress. Plain r²SCAN then relaxed its atoms once more. Each site is a random O atom of a cell. The film only relaxes about the defect, and isn't melted or annealed with it, so an impurity that was there during growth may be bonded otherwise. Our plane-wave PAW DFT code relaxed each charge at fixed volume and spin, first in r²SCAN (500 eV) from distorted starts and from the neighbouring charges' structures, and then in HSE06 (450 eV) from the best of those, at Γ. Spin–orbit coupling and zero-point motion are left out. Charged cells have Kumagai and Oba's correction, and vertical levels that of Gake et al., both in our own code, with the film's dielectric constants from perturbation theory in r²SCAN, at Γ in one to three of its cells.", "known_error": "In our tests, mostly on vacancies, H and main-group guests in oxides and nitrides, a site's thermodynamic level in HSE06 moved by 0.05 eV in VASP at the same structures (root mean square), by 0.2 in a cell four times as large, and by 0.2 with 60% more starts, which moved a mean of six sites by 0.1. Most hardly moved, and a few by 1 eV or more. Those starts moved HSE06's vertical levels by 0.4 eV, and formation energies in both HSE06 and r²SCAN by 0.2, apart from two sites in Si₃N₄. Where we compared them, HSE06's gaps of such cells lay from about 1.5 eV under measured ones (SiO₂ and AlN) to about 1 over (Nb₂O₅), so whether a level near an edge is in a real film's gap isn't settled.", "check_against_measurements": "In HSE06, eleven vertical levels in amorphous oxides were 0.9 eV from measured absorption, photoemission and detrapping energies (root mean square), which misses our bar of 0.6, though an absorption also has the attraction that these leave out. The error in a change was 1.2 eV, against 2.1 for predicting none. HSE06's thermodynamic levels in two silicate glasses failed against redox potentials in melts: under 80% of pairs were in order, and changes were worse than predicting none. A melt compensates each charge and these cells don't, and the errors follow the defect's charge, by about 1 eV for each unit.", "warnings": ["Some of these results are doubtful; see the notes after them."], "definitions": "A level is the Fermi level at which two relaxed charges are equal in energy, whatever barrier lies between them. A vertical level keeps the atoms of its first charge, and has no attraction between electron and hole. Each method's edges are its own highest filled and lowest empty levels of the same cell with nothing added. They can be tail states, and they and the film's own traps can lie on the miscoordinated atoms that a fast quench leaves. U is the level at which a charge gains an electron less that at which it loses one. It is given only at sites where every carrier is on or beside the defect, so its mean needn't be the difference of the mean levels. A carrier counts as spread if under about half of it lies in a sphere of 15 atoms' volume. So small a cell can't hold a shallow, hydrogen-like state. A state with no unpaired electron is spin-restricted. Each method has its own state of each charge, which is the lowest that it found, except that one with a spread carrier has to be 0.7 eV lower to count, and one with a carrier trapped elsewhere 0.5 eV. Charges that weren't tried can be lower, as the film itself can trap further carriers. A bond is any contact within 0.45 Å of the covalent radii's sum that no third atom bridges at over 80°. Formation energies have the Fermi level at the method's own valence edge, and exchange atoms with orthorhombic S₈ and O₂ molecules. They leave out what the glass itself gained, where undoing the defect shows a gain. An atom's spin or share is that in its Voronoi cell.", "charges_tried": ["+2", "+1", "0", "−1"], "site": "1 of 6", "place_angstrom": [4.17, 7.73, 4.01], "bonds_of_the_O_that_was_there_in_r2scan": "Nb at 1.84, Nb at 2.05 Å", "the_host_cells_atoms_by_number_of_bonds_in_r2scan": {"Nb": {"5": 5, "6": 20, "7": 5}, "O": {"2": 46, "3": 28, "4": 1}}, "structure_before_relaxing_made_from_the_r2scan_host": {"lattice_angstrom": [[11.512, -0.015, 0.574], [-0.01, 10.748, 0.64], [0.573, 0.649, 11.351]], "positions_angstrom": {"Nb1": [6.66, 9.51, 2.52], "Nb2": [5.42, 9.87, 7.7], "Nb3": [1.35, 2.4, 8.86], "Nb4": [9.35, 10.82, 0.12], "Nb5": [4.85, 7.41, 5.69], "Nb6": [8.28, 1.23, 5.79], "Nb7": [1.37, 9.52, 9.82], "Nb8": [2.93, 7.28, 12.13], "Nb9": [1.31, 6.14, 6.34], "Nb10": [6.07, 6.37, 10.17], "Nb11": [9.18, 4.32, 4.48], "Nb12": [0.21, 3.39, 5.44], "Nb13": [8.45, 7.42, 4.72], "Nb14": [11.64, 7.8, 3.93], "Nb15": [4.45, 2.54, 7.27], "Nb16": [4.84, 9.69, 11.32], "Nb17": [7.38, 2.85, 9.11], "Nb18": [4.88, 6.33, 2.7], "Nb19": [8.22, 8.67, 9.58], "Nb20": [0.41, 5.66, 10.1], "Nb21": [8.89, 1.68, 2.22], "Nb22": [4.58, 11.41, 5.07], "Nb23": [0.83, 11.32, 3.8], "Nb24": [3.16, 1.67, 0.41], "Nb25": [9.33, 5.88, 8.01], "Nb26": [3.36, 6.82, 8.75], "Nb27": [10.09, 7.29, 0.98], "Nb28": [10.92, 9.35, 7.28], "Nb29": [5.66, 3.29, 1.01], "Nb30": [5.6, 3.68, 4.57], "O31": [0.55, 2.57, 7.08], "O32": [9.12, 7.92, 11.44], "O33": [11.04, 6.0, 12.29], "O34": [8.21, 5.82, 3.73], "O35": [5.47, 10.42, 3.51], "O36": [7.19, 9.56, 8.24], "O37": [9.99, 12.15, 1.37], "O38": [10.49, 0.82, -1.7], "O39": [3.96, 7.71, 1.37], "O40": [9.75, 2.8, 5.75], "O41": [4.13, 2.53, 5.24], "O42": [11.93, 7.79, 10.79], "O43": [4.77, 5.55, 8.98], "O44": [2.79, 2.76, 10.28], "O45": [1.93, 0.61, 9.08], "O46": [2.37, 6.08, 10.71], "O47": [7.7, 6.59, 9.14], "O48": [9.35, 10.58, 6.9], "O49": [2.84, 3.19, 7.82], "O50": [5.41, 2.15, 3.33], "O51": [1.75, 4.51, 5.46], "O52": [2.94, 11.13, 4.53], "O53": [3.98, 11.17, 11.95], "O54": [4.82, 10.13, 9.47], "O55": [0.87, 9.41, 3.04], "O56": [3.27, 6.6, 6.67], "O57": [9.48, 3.37, 2.92], "O58": [10.19, 8.12, 5.31], "O59": [9.85, 7.58, 2.89], "O60": [4.17, 11.39, 7.31], "O61": [8.54, 4.27, 8.42], "O62": [0.89, 2.18, 4.26], "O63": [4.3, 7.54, 10.4], "O64": [8.35, 1.92, 10.3], "O65": [7.4, 3.32, 4.95], "O66": [10.93, 4.8, 4.67], "O67": [11.14, 9.9, 11.85], "O68": [8.16, 10.55, 1.92], "O69": [0.44, 10.28, 5.51], "O70": [10.45, 5.92, 9.6], "O71": [6.74, 7.34, 5.71], "O72": [7.89, 1.93, 7.56], "O73": [4.99, 5.6, 4.65], "O74": [9.43, 8.01, 8.16], "O75": [6.58, 8.27, 10.51], "O76": [-0.81, 0.88, 2.57], "O77": [0.7, 6.99, 1.65], "O78": [1.66, 5.92, 8.36], "O79": [6.46, 0.56, 5.78], "O80": [6.72, 4.38, 10.44], "O81": [8.93, 10.21, 10.26], "O82": [5.55, 2.26, 8.82], "O83": [5.95, 6.1, 12.02], "O84": [4.77, 9.42, 5.85], "O85": [6.32, 7.53, 2.49], "O86": [0.52, 3.81, 9.87], "O87": [3.72, 3.36, 1.14], "O88": [3.06, 5.69, 2.24], "O89": [11.55, 9.89, 8.91], "O90": [4.96, 7.95, 7.81], "O91": [5.75, 4.5, 2.75], "O92": [1.84, 1.26, 1.68], "O93": [11.93, 7.75, 7.34], "O94": [2.58, 9.11, 11.28], "O95": [8.25, 1.01, 3.88], "O96": [8.87, 5.9, 6.17], "O97": [5.19, 1.59, 0.39], "O98": [5.5, 3.93, 6.63], "O99": [2.48, 8.59, 8.67], "O100": [11.13, 5.18, 7.26], "O101": [6.44, 10.24, 12.13], "O102": [7.82, 9.0, 4.05], "O103": [1.27, 6.96, 4.52], "O104": [7.43, 2.61, 1.48], "S105": [4.17, 7.73, 4.01]}}, "gap_in_hse06_ev": 4.23, "gap_in_r2scan_ev": 3.12, "levels": [{"charges": "+2/+1", "above_valence_edge_in_hse06_ev": 3.06, "below_conduction_edge_in_hse06_ev": 1.17, "above_valence_edge_in_r2scan_ev": 2.17}, {"charges": "+1/0", "above_valence_edge_in_hse06_ev": 2.12, "below_conduction_edge_in_hse06_ev": 2.11, "above_valence_edge_in_r2scan_ev": 1.41}, {"charges": "0/−1", "above_valence_edge_in_hse06_ev": 4.08, "below_conduction_edge_in_hse06_ev": 0.15, "above_valence_edge_in_r2scan_ev": 3.07, "notes_on_hse06": ["Here the spin changes on the atoms beside the S, and hardly on the S itself."]}, {"charges": "+2/0", "above_valence_edge_in_hse06_ev": 2.59, "below_conduction_edge_in_hse06_ev": 1.64, "above_valence_edge_in_r2scan_ev": 1.79}], "vertical_levels": [{"from_charge": "+1", "to_charge": "+2", "above_valence_edge_in_hse06_ev": 0.13, "below_conduction_edge_in_hse06_ev": 4.1}, {"from_charge": "+1", "to_charge": "0", "above_valence_edge_in_hse06_ev": 3.09, "below_conduction_edge_in_hse06_ev": 1.14}, {"from_charge": "0", "to_charge": "+1", "above_valence_edge_in_hse06_ev": 1.14, "below_conduction_edge_in_hse06_ev": 3.09}, {"from_charge": "−1", "to_charge": "0", "above_valence_edge_in_hse06_ev": 3.3, "below_conduction_edge_in_hse06_ev": 0.93}], "u_by_charge_in_hse06_ev": {"+1": -0.94, "0": 1.96}, "states_in_hse06": [{"charge": "+2", "unpaired_electrons": 0, "carriers": "on or beside the defect", "lowest_of_the_charges_tried_at_fermi_levels": "below 2.59 eV", "formation_energy_in_r2scan_ev": -0.51, "correction_included_in_hse06_ev": 0.31, "bonds_of_the_added_S": "O at 1.66, Nb at 2.45 Å", "new_bonds_between_anions": ["O84–S105 at 1.65 Å"], "other_minima": [{"uncorrected_energy_over_this_in_hse06_ev": 0.22, "unpaired_electrons": 0}], "unpaired_electrons_tried_in_either_method": [0, 2], "starts": {"HSE06": 2, "r²SCAN": 17}, "largest_force_ev_per_angstrom": 0.044, "relaxed_positions_of_atoms_that_moved_over_0.15_angstrom": {"Nb5": [5.21, 6.55, 6.34], "Nb15": [4.43, 2.79, 7.18], "Nb17": [7.5, 2.92, 9.02], "Nb18": [5.0, 6.26, 2.38], "Nb22": [4.58, 11.62, 5.04], "Nb26": [3.17, 6.82, 8.85], "Nb30": [5.64, 3.86, 4.4], "O35": [5.51, 10.59, 3.54], "O41": [4.23, 2.73, 5.18], "O43": [4.97, 5.82, 8.57], "O45": [1.83, 0.62, 9.23], "O50": [5.41, 2.3, 3.26], "O52": [2.97, 11.38, 4.44], "O56": [3.17, 6.36, 6.87], "O60": [4.3, 11.65, 7.33], "O63": [4.3, 7.33, 10.37], "O65": [7.33, 3.46, 4.99], "O71": [6.89, 7.06, 5.93], "O73": [4.9, 5.81, 4.37], "O78": [1.49, 5.91, 8.46], "O82": [5.61, 2.67, 8.6], "O84": [4.51, 9.69, 5.8], "O90": [4.98, 8.09, 7.62], "O91": [5.97, 4.55, 2.61], "O96": [9.03, 5.92, 6.15], "O97": [5.15, 1.64, 0.25], "O98": [5.29, 4.47, 6.4], "O102": [7.66, 8.87, 4.16], "S105": [4.23, 8.31, 4.94]}}, {"charge": "+1", "unpaired_electrons": 1, "carriers": "on or beside the defect", "formation_energy_in_r2scan_ev": 1.67, "correction_included_in_hse06_ev": 0.15, "bonds_of_the_added_S": "Nb at 2.43, Nb at 2.61 Å", "atoms_with_most_spin": [{"atom": "S105", "spin": 0.8}], "other_minima": [{"uncorrected_energy_over_this_in_hse06_ev": 0.66, "unpaired_electrons": 1, "carriers": "some trapped elsewhere in the film"}], "unpaired_electrons_tried_in_either_method": [1], "starts": {"HSE06": 2, "r²SCAN": 13}, "largest_force_ev_per_angstrom": 0.02, "relaxed_positions_of_atoms_that_moved_over_0.15_angstrom": {"Nb5": [4.92, 7.4, 5.86], "O73": [4.92, 5.75, 4.56], "O85": [6.2, 7.57, 2.58], "O98": [5.39, 4.05, 6.59], "S105": [3.55, 8.04, 3.96]}}, {"charge": "0", "unpaired_electrons": 0, "lowest_of_the_charges_tried_at_fermi_levels": "above 2.59 eV and below 4.08 eV", "formation_energy_in_r2scan_ev": 3.07, "bonds_of_the_added_S": "Nb at 2.27, Nb at 2.50 Å", "unpaired_electrons_tried_in_either_method": [0, 2], "starts": {"HSE06": 1, "r²SCAN": 9}, "largest_force_ev_per_angstrom": 0.028, "relaxed_positions_of_atoms_that_moved_over_0.15_angstrom": {"O103": [1.09, 6.86, 4.49], "S105": [3.68, 8.03, 3.94]}}, {"charge": "−1", "unpaired_electrons": 1, "carriers": "on or beside the defect", "lowest_of_the_charges_tried_at_fermi_levels": "above 4.08 eV", "formation_energy_in_r2scan_ev": 6.15, "correction_included_in_hse06_ev": -0.06, "bonds_of_the_added_S": "Nb at 2.24, Nb at 2.52 Å", "atoms_with_most_spin": [{"atom": "Nb18", "spin": 0.62, "from_the_added_atom_angstrom": 2.5, "bonds": "O at 1.99, O at 2.01, O at 2.06, O at 2.12, O at 2.13, O at 2.22, S at 2.52 Å"}], "other_minima": [{"uncorrected_energy_over_this_in_hse06_ev": -0.16, "unpaired_electrons": 1, "carriers": "some trapped elsewhere in the film"}], "unpaired_electrons_tried_in_either_method": [1], "starts": {"HSE06": 3, "r²SCAN": 12}, "largest_force_ev_per_angstrom": 0.028, "relaxed_positions_of_atoms_that_moved_over_0.15_angstrom": {"O88": [3.03, 5.61, 2.04], "O102": [7.95, 9.09, 3.99], "O103": [1.09, 6.85, 4.47], "S105": [3.65, 7.99, 3.97]}}], "notes_on_the_results": {"warnings": ["A later check found that this learned potential's quench tends to leave Nb₂O₅ too open. We haven't tested how that affects the defects."]}}